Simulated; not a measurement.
{"material": "amorphous Ta₁O₁.₅₂N₀.₆₅ on Si₃Ge", "family": "amorphous insulators on silicon, germanium and other cubic channels", "design": {"channel": "Si3Ge", "host": "Ta", "guest": null, "share": 0.4, "nitrogen": 0.3}, "what": "one periodic stack of amorphous Ta₁O₁.₅₂N₀.₆₅ and Si₃Ge(001), with two interfaces", "formula": "Ta36Ge24N28O64Si64", "method": "A stack is periodic, with two abrupt interfaces on Si₃Ge(001), and has no native oxide, interlayer, hydrogen or fixed charge. The insulator has just enough extra anions to take the electrons of the faces' cut bonds. The channel is an unstrained, ordered cell of eight atoms, and not a random alloy. The insulator was melted and quenched between the faces by the learned potential PET-MAD, with every mass set to 25 u, under restraints that keep the channel whole, its back bonds free of anions, the anions apart and the film unpolarised. Then r²SCAN relaxed it for up to about eight steps at one k-point, with the channel's inner planes held, and lined up the two sides by the potentials at their atoms. The insulator's edges are medians over 6 cells of the glass alone, which PET-MAD quenched and r²SCAN relaxed. They are from PBE0 with 1/ε∞ of exact exchange, in one snapshot of PET-MAD's zero-point and 300 K vibrations. The channel's edges are HSE06's at r²SCAN's lattice, with the valence edge raised as spin–orbit coupling raises r²SCAN's. The code is our DFT code, but for the channel's lattice and spin–orbit shift and the glass's ε∞, which are VASP's.", "check_against_measurements": {"summary": "This method failed its check, against internal photoemission from one group on 12 channels and photoemission from seven groups on silicon. Between channels, a change in the insulator's conduction edge over the channel's valence edge was 0.68 eV off (root mean square), where 0.5 was allowed and predicting no change gives 0.70. A change of insulator was 0.69 eV off for electrons, against 0.64, and 0.87 for holes, against 0.92. Without silica, both were about twice as far off as predicting no change. Against internal photoemission, the conduction edges of insulators other than silica lay 0.5 eV too low on silicon, on average, and 0.5 eV too high on germanium. Barriers for holes were 0.7 eV too high on average, and Al₂O₃'s and HfO₂'s on silicon 0.9 to 2.3 eV too high. Nine of the alloy channels weren't compared, SiGe among them. The channel's gap, which the barrier for electrons subtracts, is unchecked, as are the density, the permittivity and the bonds.", "properties": {}}, "caveats": ["The potential feels no long-range field, and it sets where the ions near the interface end up, and so the interface's dipole. Melting eight pairs again in r²SCAN moved their mean barriers by up to 0.7 eV, and the standard errors leave that out.", "A stack has a gap if r²SCAN gives it over 0.3 eV at its one k-point. The others are averaged in, and the mean is unsound if they are the majority.", "By our own rule, a cell is partly crystallised if its cations' strongest Bragg peak is over half a perfect crystal's. Glassy ones have 0.15 to 0.4 of it, and some lie between.", "The hybrid's gaps of these glasses can miss those of real films by about 2 eV either way. Silica's is 9.9 eV against a measured 8.9 (Afanas'ev and Stesmans, 2000)."], "against_photoemission": "This very pair wasn't compared. In the check's Ta₂O₅ on Si, the barrier for holes is 0.53 eV above one group's measured value. Nitrogen moves the valence edge, and this design may miss by another amount.", "this_stack": {"electron_barrier_ev": 0.392, "hole_barrier_ev": 2.502, "r2scan_gap_at_one_k_point_ev": 0.765}, "mean_of_all_stacks": {"electron_barrier_ev": 0.237, "hole_barrier_ev": 2.66, "percent_with_a_gap": 80.0}, "partly_crystallised": false, "strongest_bragg_peak_of_the_cations": 0.199, "mean_atom_of_the_channel_faces": {"bonds_to_insulator_anions": 2.0, "bonds_to_insulator_cations": 0.062, "bonds_along_the_face": 0.0, "share_with_under_four_bonds": 0.0}, "largest_force_left_ev_angstrom": 0.394, "quench_ps": 14.1, "structure_from_learned_potential": {"lattice_angstrom": [[10.99, 0.0, 0.0], [0.0, 10.99, 0.0], [0.0, 0.0, 31.892]], "sites_fractional": [["Si", 0.009, 0.0042, 0.4246], ["Si", 0.2035, 0.2147, 0.4407], ["Si", 0.9545, 0.461, 0.4341], ["Si", 0.2753, 0.7593, 0.4244], ["Si", 0.5592, 0.0496, 0.4376], ["Si", 0.7574, 0.2509, 0.421], ["Si", 0.53, 0.5101, 0.4351], ["Si", 0.8144, 0.7957, 0.4377], ["Ge", 0.1194, 0.3681, 0.3937], ["Si", 0.3791, 0.1312, 0.3977], ["Ge", 0.1315, 0.8709, 0.3847], ["Si", 0.4019, 0.6289, 0.3878], ["Ge", 0.6156, 0.3711, 0.3855], ["Si", 0.885, 0.1261, 0.3821], ["Ge", 0.6424, 0.884, 0.3953], ["Si", 0.8805, 0.6278, 0.3912], ["Si", 0.006, 0.2552, 0.343], ["Ge", 0.2605, 0.0073, 0.3464], ["Si", 0.0004, 0.7459, 0.3444], ["Ge", 0.2553, 0.5012, 0.3486], ["Si", 0.4898, 0.2448, 0.3455], ["Ge", 0.753, 0.0005, 0.3435], ["Si", 0.5135, 0.7598, 0.3458], ["Ge", 0.7491, 0.5061, 0.3456], ["Si", 0.1236, 0.1264, 0.3015], ["Si", 0.3764, 0.3736, 0.3015], ["Si", 0.1236, 0.6264, 0.3015], ["Si", 0.3764, 0.8736, 0.3015], ["Si", 0.6236, 0.1264, 0.3015], ["Si", 0.8764, 0.3736, 0.3015], ["Si", 0.6236, 0.6264, 0.3015], ["Si", 0.8764, 0.8736, 0.3015], ["Si", 0.9986, 0.0014, 0.2594], ["Si", 0.2514, 0.2486, 0.2594], ["Si", 0.9986, 0.5014, 0.2594], ["Si", 0.2514, 0.7486, 0.2594], ["Si", 0.4986, 0.0014, 0.2594], ["Si", 0.7514, 0.2486, 0.2594], ["Si", 0.4986, 0.5014, 0.2594], ["Si", 0.7514, 0.7486, 0.2594], ["Ge", 0.1236, 0.3736, 0.2163], ["Si", 0.3764, 0.1264, 0.2163], ["Ge", 0.1236, 0.8736, 0.2163], ["Si", 0.3764, 0.6264, 0.2163], ["Ge", 0.6236, 0.3736, 0.2163], ["Si", 0.8764, 0.1264, 0.2163], ["Ge", 0.6236, 0.8736, 0.2163], ["Si", 0.8764, 0.6264, 0.2163], ["Si", 0.9986, 0.2486, 0.1723], ["Ge", 0.2514, 0.0014, 0.1723], ["Si", 0.9986, 0.7486, 0.1723], ["Ge", 0.2514, 0.5014, 0.1723], ["Si", 0.4986, 0.2486, 0.1723], ["Ge", 0.7514, 0.0014, 0.1723], ["Si", 0.4986, 0.7486, 0.1723], ["Ge", 0.7514, 0.5014, 0.1723], ["Si", 0.1236, 0.1264, 0.1292], ["Si", 0.3764, 0.3736, 0.1292], ["Si", 0.1236, 0.6264, 0.1292], ["Si", 0.3764, 0.8736, 0.1292], ["Si", 0.6236, 0.1264, 0.1292], ["Si", 0.8764, 0.3736, 0.1292], ["Si", 0.6236, 0.6264, 0.1292], ["Si", 0.8764, 0.8736, 0.1292], ["Si", 0.995, 0.0075, 0.0856], ["Si", 0.2435, 0.2521, 0.0854], ["Si", 0.9987, 0.5049, 0.0863], ["Si", 0.2417, 0.7534, 0.0861], ["Si", 0.4923, 0.0068, 0.0872], ["Si", 0.7473, 0.2507, 0.0864], ["Si", 0.497, 0.5035, 0.0866], ["Si", 0.7455, 0.7505, 0.0881], ["Ge", 0.1146, 0.376, 0.0406], ["Si", 0.363, 0.1236, 0.0425], ["Ge", 0.1117, 0.8773, 0.0415], ["Si", 0.368, 0.6275, 0.0454], ["Ge", 0.6141, 0.3693, 0.043], ["Si", 0.8715, 0.1334, 0.0416], ["Ge", 0.6086, 0.8682, 0.0472], ["Si", 0.8729, 0.6331, 0.0454], ["Si", 0.9706, 0.2751, 0.9951], ["Ge", 0.2513, 0.9861, 0.9935], ["Si", 0.9668, 0.7726, 0.9988], ["Ge", 0.2744, 0.4789, 0.9986], ["Si", 0.469, 0.2603, 0.0002], ["Ge", 0.7483, 0.9825, 0.0046], ["Si", 0.464, 0.77, 0.0027], ["Ge", 0.7674, 0.4836, 0.0038], ["Ta", 0.1821, 0.376, 0.8426], ["Ta", 0.8009, 0.0726, 0.7611], ["O", 0.9882, 0.0228, 0.5444], ["O", 0.282, 0.4175, 0.6297], ["O", 0.3667, 0.8705, 0.986], ["N", 0.9168, 0.9134, 0.4565], ["O", 0.4664, 0.6763, 0.8783], ["O", 0.3215, 0.0542, 0.8428], ["O", 0.319, 0.8301, 0.8293], ["O", 0.446, 0.506, 0.4773], ["Ta", 0.3305, 0.6423, 0.842], ["Ta", 0.3998, 0.1789, 0.8192], ["N", 0.9361, 0.461, 0.6414], ["Ta", 0.5575, 0.075, 0.9124], ["N", 0.2545, 0.2008, 0.7079], ["O", 0.9513, 0.665, 0.8214], ["Ta", 0.596, 0.6387, 0.9161], ["O", 0.9169, 0.8073, 0.8881], ["O", 0.5628, 0.6191, 0.7579], ["O", 0.1087, 0.4418, 0.7875], ["O", 0.3204, 0.4403, 0.73], ["Ta", 0.0249, 0.8078, 0.6167], ["N", 0.0373, 0.6981, 0.9604], ["N", 0.9893, 0.7767, 0.6727], ["O", 0.2471, 0.9753, 0.5156], ["O", 0.4723, 0.5557, 0.5953], ["N", 0.2118, 0.1827, 0.5755], ["Ta", 0.4431, 0.3998, 0.6155], ["O", 0.6958, 0.7861, 0.9004], ["O", 0.9277, 0.9739, 0.625], ["N", 0.9784, 0.5336, 0.4812], ["Ta", 0.4352, 0.5082, 0.7682], ["N", 0.1703, 0.5668, 0.8515], ["N", 0.9686, 0.5924, 0.7398], ["O", 0.1248, 0.453, 0.6891], ["N", 0.6772, 0.0077, 0.9526], ["O", 0.0766, 0.2551, 0.867], ["Ta", 0.9442, 0.7841, 0.7274], ["N", 0.9084, 0.064, 0.9034], ["N", 0.4078, 0.4894, 0.8256], ["O", 0.8509, 0.351, 0.4443], ["Ta", 0.9355, 0.449, 0.7061], ["O", 0.7534, 0.1811, 0.7185], ["O", 0.4363, 0.9598, 0.906], ["N", 0.8189, 0.4717, 0.5487], ["O", 0.4838, 0.2266, 0.6053], ["Ta", 0.4013, 0.8998, 0.5103], ["O", 0.5307, 0.9904, 0.4837], ["O", 0.5554, 0.3948, 0.6614], ["Ta", 0.1139, 0.6201, 0.5013], ["O", 0.5466, 0.4614, 0.9114], ["O", 0.2885, 0.3483, 0.8884], ["N", 0.5018, 0.2117, 0.8704], ["Ta", 0.1158, 0.4896, 0.6295], ["N", 0.8652, 0.8767, 0.9777], ["O", 0.2289, 0.7605, 0.8978], ["O", 0.2351, 0.5392, 0.9476], ["O", 0.6707, 0.5359, 0.4539], ["Ta", 0.6306, 0.7836, 0.7608], ["Ta", 0.1545, 0.0322, 0.5604], ["Ta", 0.8202, 0.0461, 0.59], ["O", 0.098, 0.7827, 0.7632], ["O", 0.2384, 0.5323, 0.5312], ["Ta", 0.8428, 0.4443, 0.9134], ["O", 0.7701, 0.9616, 0.5417], ["O", 0.4503, 0.9836, 0.567], ["N", 0.4662, 0.8398, 0.7493], ["Ta", 0.7547, 0.5723, 0.5047], ["O", 0.7673, 0.4149, 0.7078], ["N", 0.2931, 0.6479, 0.7774], ["Ta", 0.905, 0.3821, 0.5874], ["O", 0.1948, 0.6613, 0.4527], ["N", 0.2216, 0.2779, 0.4883], ["O", 0.3992, 0.3797, 0.5533], ["O", 0.8131, 0.3003, 0.8817], ["O", 0.1046, 0.1002, 0.4472], ["N", 0.8672, 0.3744, 0.9741], ["N", 0.3765, 0.365, 0.9762], ["Ta", 0.3712, 0.0808, 0.7132], ["Ta", 0.2667, 0.9293, 0.8869], ["O", 0.4493, 0.1118, 0.7684], ["N", 0.5177, 0.2014, 0.9531], ["Ta", 0.4443, 0.3321, 0.9152], ["Ta", 0.121, 0.627, 0.9179], ["Ta", 0.0862, 0.6186, 0.7883], ["O", 0.6799, 0.9601, 0.7648], ["N", 0.3991, 0.7395, 0.5302], ["Ta", 0.4331, 0.5726, 0.534], ["O", 0.668, 0.0369, 0.6189], ["N", 0.2642, 0.2803, 0.7989], ["Ta", 0.9018, 0.8624, 0.5178], ["O", 0.0005, 0.4949, 0.9041], ["O", 0.7148, 0.1856, 0.8038], ["O", 0.3522, 0.8528, 0.4538], ["N", 0.0762, 0.3991, 0.5761], ["O", 0.6925, 0.0302, 0.8716], ["N", 0.7975, 0.7418, 0.4904], ["N", 0.205, 0.0177, 0.9382], ["Ta", 0.0707, 0.1169, 0.9064], ["O", 0.3917, 0.0036, 0.6568], ["O", 0.6078, 0.5982, 0.5308], ["O", 0.2565, 0.9627, 0.7346], ["Ta", 0.4962, 0.063, 0.6154], ["Ta", 0.6245, 0.3027, 0.7083], ["O", 0.1192, 0.9918, 0.8658], ["Ta", 0.8123, 0.7076, 0.8547], ["Ta", 0.23, 0.3301, 0.5427], ["O", 0.9125, 0.9568, 0.7375], ["Ta", 0.1879, 0.3318, 0.7376], ["O", 0.1601, 0.9146, 0.6039], ["O", 0.049, 0.2122, 0.9577], ["O", 0.5246, 0.168, 0.6908], ["O", 0.8481, 0.2149, 0.5884], ["O", 0.7672, 0.7579, 0.7258], ["O", 0.9045, 0.7809, 0.5762], ["Ta", 0.8112, 0.92, 0.9211], ["O", 0.5433, 0.3634, 0.7543], ["O", 0.7377, 0.549, 0.9523], ["N", 0.5331, 0.6935, 0.965], ["O", 0.004, 0.3097, 0.7314], ["Ta", 0.806, 0.1487, 0.8515], ["O", 0.1185, 0.6518, 0.6122], ["O", 0.0614, 0.7736, 0.5191], ["N", 0.7597, 0.5593, 0.8758], ["Ta", 0.3095, 0.8289, 0.769], ["O", 0.6945, 0.7634, 0.8153], ["O", 0.6654, 0.1551, 0.4469], ["O", 0.9111, 0.0796, 0.8115]]}, "structure_after_r2scan": {"lattice_angstrom": [[10.99, 0.0, 0.0], [0.0, 10.99, 0.0], [0.0, 0.0, 31.892]], "sites_fractional": [["Si", 0.0093, 0.0005, 0.4248], ["Si", 0.2036, 0.2102, 0.4398], ["Si", 0.9527, 0.4569, 0.4332], ["Si", 0.2741, 0.7575, 0.4251], ["Si", 0.5584, 0.0467, 0.4369], ["Si", 0.7563, 0.2471, 0.4206], ["Si", 0.5296, 0.5083, 0.4328], ["Si", 0.814, 0.7921, 0.4371], ["Ge", 0.1188, 0.3641, 0.3938], ["Si", 0.3798, 0.1284, 0.3984], ["Ge", 0.131, 0.868, 0.3848], ["Si", 0.4013, 0.6292, 0.3878], ["Ge", 0.6152, 0.3673, 0.3847], ["Si", 0.8855, 0.1234, 0.3826], ["Ge", 0.6427, 0.8821, 0.3956], ["Si", 0.8804, 0.6249, 0.3912], ["Si", 0.0043, 0.2534, 0.3427], ["Ge", 0.2601, 0.0064, 0.3463], ["Si", 0.9996, 0.7441, 0.3441], ["Ge", 0.2543, 0.5005, 0.3485], ["Si", 0.4881, 0.2424, 0.3448], ["Ge", 0.7528, 0.0, 0.3433], ["Si", 0.5131, 0.7592, 0.3455], ["Ge", 0.7483, 0.5058, 0.3452], ["Si", 0.1236, 0.1264, 0.3015], ["Si", 0.3764, 0.3736, 0.3015], ["Si", 0.1236, 0.6264, 0.3015], ["Si", 0.3764, 0.8736, 0.3015], ["Si", 0.6236, 0.1264, 0.3015], ["Si", 0.8764, 0.3736, 0.3015], ["Si", 0.6236, 0.6264, 0.3015], ["Si", 0.8764, 0.8736, 0.3015], ["Si", 0.9986, 0.0014, 0.2594], ["Si", 0.2514, 0.2486, 0.2594], ["Si", 0.9986, 0.5014, 0.2594], ["Si", 0.2514, 0.7486, 0.2594], ["Si", 0.4986, 0.0014, 0.2594], ["Si", 0.7514, 0.2486, 0.2594], ["Si", 0.4986, 0.5014, 0.2594], ["Si", 0.7514, 0.7486, 0.2594], ["Ge", 0.1236, 0.3736, 0.2163], ["Si", 0.3764, 0.1264, 0.2163], ["Ge", 0.1236, 0.8736, 0.2163], ["Si", 0.3764, 0.6264, 0.2163], ["Ge", 0.6236, 0.3736, 0.2163], ["Si", 0.8764, 0.1264, 0.2163], ["Ge", 0.6236, 0.8736, 0.2163], ["Si", 0.8764, 0.6264, 0.2163], ["Si", 0.9986, 0.2486, 0.1723], ["Ge", 0.2514, 0.0014, 0.1723], ["Si", 0.9986, 0.7486, 0.1723], ["Ge", 0.2514, 0.5014, 0.1723], ["Si", 0.4986, 0.2486, 0.1723], ["Ge", 0.7514, 0.0014, 0.1723], ["Si", 0.4986, 0.7486, 0.1723], ["Ge", 0.7514, 0.5014, 0.1723], ["Si", 0.1236, 0.1264, 0.1292], ["Si", 0.3764, 0.3736, 0.1292], ["Si", 0.1236, 0.6264, 0.1292], ["Si", 0.3764, 0.8736, 0.1292], ["Si", 0.6236, 0.1264, 0.1292], ["Si", 0.8764, 0.3736, 0.1292], ["Si", 0.6236, 0.6264, 0.1292], ["Si", 0.8764, 0.8736, 0.1292], ["Si", 0.9982, 0.0057, 0.0861], ["Si", 0.2437, 0.251, 0.0855], ["Si", 0.0021, 0.5022, 0.0857], ["Si", 0.2448, 0.7509, 0.0862], ["Si", 0.4957, 0.0026, 0.0872], ["Si", 0.7503, 0.249, 0.0867], ["Si", 0.4988, 0.5019, 0.0869], ["Si", 0.748, 0.7474, 0.0881], ["Ge", 0.1186, 0.3735, 0.0381], ["Si", 0.363, 0.12, 0.0437], ["Ge", 0.1154, 0.8762, 0.0416], ["Si", 0.3713, 0.6255, 0.0451], ["Ge", 0.617, 0.367, 0.0437], ["Si", 0.8761, 0.1314, 0.042], ["Ge", 0.6144, 0.8661, 0.0461], ["Si", 0.8766, 0.6311, 0.0448], ["Si", 0.9726, 0.2682, 0.994], ["Ge", 0.2537, 0.9846, 0.9926], ["Si", 0.9746, 0.7702, 0.9991], ["Ge", 0.2845, 0.4748, 0.9979], ["Si", 0.473, 0.2537, 0.0033], ["Ge", 0.7621, 0.977, 0.0056], ["Si", 0.4668, 0.768, 0.0028], ["Ge", 0.7694, 0.4804, 0.0048], ["Ta", 0.2304, 0.3716, 0.8432], ["Ta", 0.7682, 0.0416, 0.7637], ["O", 0.9869, 0.0158, 0.5441], ["O", 0.2793, 0.4129, 0.6262], ["O", 0.3687, 0.8687, 0.9866], ["N", 0.9171, 0.9077, 0.4565], ["O", 0.4781, 0.6753, 0.8749], ["O", 0.364, 0.0555, 0.8447], ["O", 0.3249, 0.8279, 0.8245], ["O", 0.4478, 0.4988, 0.4755], ["Ta", 0.3296, 0.6459, 0.8453], ["Ta", 0.4581, 0.161, 0.8159], ["N", 0.9363, 0.4501, 0.64], ["Ta", 0.5635, 0.0573, 0.9176], ["N", 0.2558, 0.1882, 0.7072], ["O", 0.9599, 0.6516, 0.8209], ["Ta", 0.6011, 0.6347, 0.9163], ["O", 0.9301, 0.8007, 0.8875], ["O", 0.5553, 0.5764, 0.7698], ["O", 0.1353, 0.4152, 0.7874], ["O", 0.3265, 0.4361, 0.7267], ["Ta", 0.0173, 0.8061, 0.6196], ["N", 0.0529, 0.6977, 0.9616], ["N", 0.9728, 0.7703, 0.6753], ["O", 0.2483, 0.9658, 0.5189], ["O", 0.4791, 0.5442, 0.5935], ["N", 0.2071, 0.1792, 0.5745], ["Ta", 0.4414, 0.3905, 0.6134], ["O", 0.7107, 0.7748, 0.9015], ["O", 0.9266, 0.9724, 0.6264], ["N", 0.9736, 0.5295, 0.4807], ["Ta", 0.4236, 0.4666, 0.7762], ["N", 0.1729, 0.5511, 0.8523], ["N", 0.9677, 0.5631, 0.7412], ["O", 0.1264, 0.4388, 0.6867], ["N", 0.6931, 0.0019, 0.9538], ["O", 0.1069, 0.2534, 0.8654], ["Ta", 0.9346, 0.7564, 0.7304], ["N", 0.9071, 0.0653, 0.8949], ["N", 0.3923, 0.4778, 0.8356], ["O", 0.8469, 0.3491, 0.4449], ["Ta", 0.9341, 0.4277, 0.7046], ["O", 0.7373, 0.1509, 0.721], ["O", 0.4407, 0.9417, 0.9094], ["N", 0.8158, 0.4665, 0.5478], ["O", 0.4819, 0.2178, 0.6035], ["Ta", 0.4051, 0.8959, 0.5113], ["O", 0.5297, 0.9881, 0.4832], ["O", 0.5484, 0.3805, 0.6615], ["Ta", 0.1133, 0.6125, 0.5007], ["O", 0.5538, 0.4594, 0.9129], ["O", 0.313, 0.3113, 0.8923], ["N", 0.5524, 0.1995, 0.8754], ["Ta", 0.1133, 0.4855, 0.6274], ["N", 0.8789, 0.8772, 0.9765], ["O", 0.2364, 0.7541, 0.8929], ["O", 0.2434, 0.533, 0.9459], ["O", 0.67, 0.5395, 0.4505], ["Ta", 0.6245, 0.7405, 0.7619], ["Ta", 0.1521, 0.025, 0.562], ["Ta", 0.8199, 0.0391, 0.5893], ["O", 0.1013, 0.7506, 0.7599], ["O", 0.2423, 0.5283, 0.5303], ["Ta", 0.8441, 0.4383, 0.915], ["O", 0.7687, 0.9534, 0.5415], ["O", 0.4544, 0.9766, 0.5677], ["N", 0.4607, 0.7893, 0.7446], ["Ta", 0.761, 0.5648, 0.5009], ["O", 0.7675, 0.3816, 0.7049], ["N", 0.2904, 0.6242, 0.7814], ["Ta", 0.9021, 0.3746, 0.5853], ["O", 0.1919, 0.6575, 0.4523], ["N", 0.217, 0.2782, 0.4874], ["O", 0.3998, 0.3705, 0.5515], ["O", 0.8099, 0.2962, 0.8816], ["O", 0.1053, 0.0959, 0.4475], ["N", 0.8651, 0.3679, 0.9747], ["N", 0.3921, 0.3626, 0.9772], ["Ta", 0.3648, 0.0582, 0.7106], ["Ta", 0.2777, 0.9304, 0.8848], ["O", 0.445, 0.0767, 0.7632], ["N", 0.5186, 0.1826, 0.9577], ["Ta", 0.4654, 0.3189, 0.9181], ["Ta", 0.126, 0.6217, 0.9184], ["Ta", 0.0929, 0.5918, 0.7892], ["O", 0.6541, 0.92, 0.7615], ["N", 0.4075, 0.7324, 0.5288], ["Ta", 0.4399, 0.5654, 0.5323], ["O", 0.6697, 0.0288, 0.619], ["N", 0.331, 0.2847, 0.7982], ["Ta", 0.9014, 0.8561, 0.5176], ["O", 0.0002, 0.4941, 0.9086], ["O", 0.6477, 0.1323, 0.8055], ["O", 0.3475, 0.8511, 0.4553], ["N", 0.073, 0.4014, 0.5733], ["O", 0.6944, 0.9972, 0.8749], ["N", 0.7962, 0.7371, 0.4899], ["N", 0.2077, 0.0123, 0.9351], ["Ta", 0.075, 0.1184, 0.9017], ["O", 0.3885, 0.984, 0.6546], ["O", 0.6128, 0.5862, 0.5277], ["O", 0.2547, 0.9351, 0.7291], ["Ta", 0.4984, 0.0558, 0.6169], ["Ta", 0.618, 0.282, 0.7058], ["O", 0.1384, 0.001, 0.8602], ["Ta", 0.8204, 0.6974, 0.8551], ["Ta", 0.228, 0.3277, 0.5417], ["O", 0.8904, 0.9201, 0.7485], ["Ta", 0.1933, 0.3272, 0.7328], ["O", 0.154, 0.9096, 0.6067], ["O", 0.0427, 0.2046, 0.9542], ["O", 0.5212, 0.1471, 0.6846], ["O", 0.844, 0.2083, 0.586], ["O", 0.7585, 0.7137, 0.7268], ["O", 0.903, 0.7785, 0.5777], ["Ta", 0.8249, 0.9154, 0.9185], ["O", 0.5439, 0.3337, 0.7542], ["O", 0.7418, 0.5476, 0.9529], ["N", 0.5317, 0.6933, 0.9631], ["O", 0.0107, 0.295, 0.7297], ["Ta", 0.771, 0.1447, 0.8559], ["O", 0.1123, 0.6508, 0.6147], ["O", 0.0588, 0.7626, 0.5202], ["N", 0.7645, 0.5503, 0.8752], ["Ta", 0.3068, 0.8033, 0.7654], ["O", 0.7012, 0.7447, 0.8153], ["O", 0.6645, 0.152, 0.4468], ["O", 0.8693, 0.1066, 0.8096]]}, "definitions": "The barrier for holes is the channel's valence edge less the insulator's, and that for electrons is the insulator's conduction edge less the channel's. By our own rule, the glass's valence edge passes over one filled level for every 20 anions, which in oxides usually puts it 0.2 to 0.7 eV under the highest, and with nitrogen can put it further. Its conduction edge passes over up to as many empty levels that are spread over fewer than ten atoms.", "run_times": ["r²SCAN and HSE06 on the channel's crystal in our DFT code (8 atoms): 120 s on 16 vCPUs (Intel Xeon).", "melt, quench and vibrations of the glass with PET-MAD, 6 runs (98 atoms): 1,614 to 2,679 s each on 4 vCPUs (AMD EPYC).", "r²SCAN relaxation of the glass in our DFT code, 6 runs (98 atoms): 198 to 735 s each on 16 vCPUs (AMD EPYC, Intel Xeon).", "levels of the glass in our DFT code, once with HSE06 and twice with dielectric-dependent PBE0, 6 runs (98 atoms): 195 to 745 s each on 16 vCPUs (AMD EPYC, Intel Xeon).", "melt and quench of the insulator on the channel with PET-MAD, 10 runs (216 atoms): 876 to 1,719 s each on 16 vCPUs (AMD EPYC).", "r²SCAN relaxation of the stack in our DFT code, 10 runs (216 atoms): 180 to 550 s each on 16 vCPUs (AMD EPYC, Intel Xeon)."]}